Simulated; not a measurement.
{"formula": "BaCaSn2O6", "space_group": "Pmc2_1", "property": "orbital make-up of the electronic states", "method": {"name": "r²SCAN, with Löwdin's projections of the states", "program": "our DFT code", "known_error": "In our tests on 61 crystals, our DFT code and VASP agreed within 0.05 eV on a centre and 1 point on a share nine times in ten, but another choice of orbitals often changes a share by 10 to 60% of itself, and typically moves a centre by 0.1 eV, or by 0.3 for an early metal's d and 0.7 for a metal's p."}, "notes": ["Our DFT code projects the states on free atoms' orbitals, made orthogonal by Löwdin's method, and our own script averages over energy, so counts and shares are approximate.", "A shell's centre is the mean energy of the middle 80% of its filled states, over all its element's atoms, and its marks are the means around their 10% and 90% points. Its count includes its share of the bonds, so a formally empty shell has one too.", "What a shell has below the lowest energy that is counted, as in the 2s bands of N, O and F, is left out, so its count can be short.", "Energies are from the valence-band top, and states are counted down to −12 eV, or −17 for Ba 5p and Sn 5s. A shell may have gaps between its marks, so its centre is a mean and needn't be a level. Weight in a distant band can pull a mark far out, and the centre too.", "The shares of the highest filled and the lowest empty state are means over any states that are degenerate with them. Those within 0.3 eV can differ, since a flatter band nearby can outweigh that state.", "The rest of the states lies in shells that aren't named, such as most elements' outer s, or in no orbital, as between the atoms. Most metals' empty p shells aren't projected on, so their neighbours' counts and shares take in part of that weight.", "The empty d shells of Ba and Ca are projected on for the shares, and not for the counts.", "The d shells of Ba and Ca are wide enough to take in part of the neighbours' states, so their weight in the filled states can be too high.", "These states are calculated without spin–orbit coupling, which would split Ba 5p and Sn 5p.", "The remaining notes are on the crystal's structure and ground state.", "The gap of an oxide of Zn, Cd, In or tetravalent Sn in r²SCAN is often half the real one."], "structure": {"cell": {"a": 8.132, "b": 5.713, "c": 5.755}, "sites": [["Ba", "2a", 0, 0.2432, 0], ["Ca", "2b", 0.5, 0.2493, 0.0622], ["Sn", "4c", 0.2585, 0.2491, 0.5194], ["O", "2a", 0, 0.2939, 0.5185], ["O", "2b", 0.5, 0.1643, 0.4864], ["O", "4c", 0.2314, 0.0352, 0.2329], ["O", "4c", 0.2998, 0.4661, 0.8014]], "relaxed_in": "r²SCAN", "starting_structure": "a calculated one from the Open Quantum Materials Database"}, "values": {"filled_shells": {"Ba 5p": {"electrons_per_atom": 5.9, "centre_eV": -9.95, "lower_mark_eV": -10.2, "upper_mark_eV": -8.2}, "Sn 5s": {"electrons_per_atom": 0.6, "centre_eV": -6.47, "lower_mark_eV": -9.0, "upper_mark_eV": -3.9}, "Sn 5p": {"electrons_per_atom": 0.9, "centre_eV": -3.69, "lower_mark_eV": -6.1, "upper_mark_eV": -1.8}, "O 2p": {"electrons_per_atom": 5.2, "centre_eV": -1.69, "lower_mark_eV": -4.8, "upper_mark_eV": -0.4}}, "shares_within_0.3_eV_of_the_valence_band_top_percent": {"O 2p": 94, "Ba 5d": 1, "Ca 3d": 1, "the rest": 3}, "shares_within_0.3_eV_of_the_conduction_band_bottom_percent": {"Sn 5s": 44, "O 2p": 23, "Sn 5p": 1, "the rest": 31}, "shares_of_the_highest_filled_state_percent": {"O 2p": 95, "Ba 5d": 1, "Ca 3d": 1, "the rest": 2}, "shares_of_the_lowest_empty_state_percent": {"Sn 5s": 43, "O 2p": 22, "the rest": 34}}, "ground_state": {"method": "r²SCAN", "program": "our DFT code", "energy_above_hull_meV_per_atom": 47, "magnetic_order": "none"}, "notes_on_the_results": {"notes": ["The highest energy at which Ba 5p holds most of the states is −9.71 eV, and the next band begins 1.25 eV above that."]}, "run_times": {"this_property": ["Our DFT code, r²SCAN single point with density of states, 2 runs (20 atoms, 75 k-points, 700-point k-mesh for the density of states): 55 to 56 s each on 16 vCPUs (AMD EPYC).", "Of these, the runs added for the analysis of the shells (methods run: r²SCAN) used 15 vCPU-minutes.", "Of these, the runs added for the analysis of the band edges (methods run: r²SCAN) used 15 vCPU-minutes.", "A calculation may also rest on runs that weren't added for it."]}}